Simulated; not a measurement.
{"formula": "Nb2CAs", "space_group": "P6_3/mmc", "property": "sound speeds, the Debye temperature, and rough estimates of the thermal conductivity", "method": {"name": "Christoffel's equation for sound, starting from the crystal as relaxed in PBE", "program": "dft", "run_in": "PBE", "by_quantity": ["Debye temperature, longitudinal speed of sound, transverse speed of sound: PBE, from the elastic constants"], "in_general": "The elastic constants, from strained cells in the ground state's own method, give the speeds and the Debye temperature. Cahill's model gives the conductivity of a glass, and Slack's formula a rough one for the crystal, with no scattering calculated and the anharmonicity guessed from Poisson's ratio. In our test on 51 measured crystals, with r²SCAN's elastic constants, Slack's was typically off by a factor of 2.6, either way. The ground state's own program gives the stresses. Our own scripts fit the elastic constants to them, and apply the published formulas."}, "structure": {"cell": {"a": 3.333, "c": 12.007}, "sites": [["Nb", "4f", "1/3", "2/3", 0.594], ["C", "2a", 0, 0, 0], ["As", "2c", "1/3", "2/3", 0.25]], "relaxed_in": "PBE", "starting_structure": "a calculated one from the Materials Project"}, "values": {"longitudinal_sound_speed_of_a_polycrystal_in_km/s": 6.84, "shear_sound_speed_of_a_polycrystal_in_km/s": 3.92, "Debye_mean_of_the_sound_speeds_in_km/s": 4.33, "highest_sound_speed_in_any_direction_in_km/s": 7.23, "lowest_sound_speed_in_any_direction_in_km/s": 3.33, "acoustic_impedance_of_a_polycrystal_in_MRayl": 53.6, "Debye_temperature_from_the_elastic_constants_in_K": 529, "least_lattice_thermal_conductivity_at_300_K_by_Cahill's_model_in_W/(m_K)": 1.14, "lattice_thermal_conductivity_at_300_K_by_Slack's_formula_in_W/(m_K)": null}, "notes_on_the_results": {"notes": ["Sound, from the elastic constants by the DFT code's PBE: in a polycrystal 6.84 km/s lengthwise and 3.92 in shear, from a bulk modulus of 206 GPa, a shear modulus of 121 GPa and a density of 7.84 g/cm³. Its acoustic impedance is 53.6 MRayl.", "The three waves' speeds in km/s are 6.49, 4.57 and 3.75 along a; 6.55, 4.57 and 4.57 along c. Over all directions they range from 3.33 to 7.23.", "Debye temperature: 529 K, from a mean speed of 4.33 km/s, which is over the single crystal's directions and weights the slowest waves most.", "Cahill's model gives 1.14 W/(m K) at 300 K for the conductivity that its lattice would have as a glass, which is roughly the least that it could have.", "In PBE it is a metal, whose electrons carry and scatter heat, so Slack's estimate is left out."]}, "run_times": {"this_calculation": ["PBE relaxation in a fixed cell for the elastic constants, 4 runs (8 atoms, 2,400 k-points): from 14 s (3 steps) to 51 s (5 steps) on 16 vCPUs, summing to 2.0 min."]}}